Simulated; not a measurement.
{"formula": "Zn3SeS2", "space_group": "Cc", "property": "Seebeck coefficient against doping and temperature", "of": {"carriers": "holes"}, "method": {"name": "Boltzmann equation at a constant relaxation time, on HSE06's bands with spin–orbit coupling, as our own script fitted them to its levels and r²SCAN's", "program": "The DFT code and BoltzTraP2 26.3.1"}, "notes": ["BoltzTraP2 interpolated the bands from 340 k-points that symmetry leaves distinct, and misses further points near the edges by about 1 meV.", "Each mass is that of one parabolic band with as many holes and the same conductivity or Seebeck coefficient.", "The values without an axis are for grains of all orientations side by side. In so low a symmetry the axes are the conductivity's principal ones, which are found anew at each doping and temperature.", "While one sign of carrier conducts, the coefficient depends on how the relaxation time changes with energy, and not on its length. The second set of values has scattering in proportion to the density of states, which in doped crystals missed measurements by more, nearly always falling short, and sometimes had the wrong sign.", "Doping only moves the Fermi level in the static crystal's bands, which is crude at 10²¹ per cm³. Phonon drag and polarons are left out, and whether the crystal can be so doped or so heated isn't calculated.", "The remaining notes are on the crystal's structure and ground state.", "The gap in r²SCAN is typically 20 to 30% too narrow, by our tests."], "caution": "Some of these results are doubtful; see the notes after them.", "structure": {"cell": {"a": 6.712, "b": 11.63, "c": 6.71, "beta": 109.46}, "sites": [["Zn", "4a", 0, 0.0828, 0], ["Zn", "4a", 0.0152, 0.2437, 0.5009], ["Zn", "4a", 0.0183, 0.4102, 0.0132], ["Se", "4a", 0.386, 0.0848, 0.1288], ["S", "4a", 0.3857, 0.2524, 0.6301], ["S", "4a", 0.3865, 0.417, 0.1297]], "relaxed_in": "r²SCAN", "starting_structure": "a calculated one from the Alexandria database"}, "values": {"net_doping_per_cm3": [1e+18, 1e+19, 1e+20, 1e+21], "seebeck_coefficient_microvolt_per_K": {"300 K": [516, 324, 161, 61], "600 K": [643, 446, 258, 110], "900 K": [711, 513, 319, 147]}, "seebeck_coefficient_with_scattering_by_density_of_states_microvolt_per_K": {"300 K": [406, 221, 92, 30], "600 K": [544, 349, 174, 61], "900 K": [620, 422, 234, 89]}, "seebeck_coefficient_by_axis_microvolt_per_K": {"best conducting": {"300 K": [496, 306, 151, 59], "600 K": [631, 434, 249, 107], "900 K": [701, 503, 310, 142]}, "second": {"300 K": [536, 342, 170, 61], "600 K": [654, 457, 267, 113], "900 K": [719, 521, 327, 152]}, "third": {"300 K": [534, 340, 166, 63], "600 K": [651, 454, 264, 112], "900 K": [715, 518, 323, 148]}}, "conductivity_over_relaxation_time_1e18_per_ohm_m_s": {"300 K": [0.035, 0.35, 3.3, 31], "600 K": [0.032, 0.32, 3.2, 31], "900 K": [0.031, 0.31, 3.1, 30]}, "conductivity_over_relaxation_time_by_axis_1e18_per_ohm_m_s": {"best conducting": {"300 K": [0.052, 0.5, 4.3, 36], "600 K": [0.042, 0.42, 4.0, 36], "900 K": [0.038, 0.38, 3.8, 35]}, "second": {"300 K": [0.027, 0.27, 2.8, 29], "600 K": [0.028, 0.28, 2.8, 29], "900 K": [0.028, 0.28, 2.8, 28]}, "third": {"300 K": [0.026, 0.27, 2.7, 27], "600 K": [0.027, 0.27, 2.7, 27], "900 K": [0.027, 0.27, 2.7, 26]}}, "fermi_level_below_the_valence_band_top_eV": {"300 K": [-0.08, -0.02, 0.06, 0.24], "600 K": [-0.23, -0.11, 0.02, 0.22], "900 K": [-0.41, -0.23, -0.05, 0.2]}, "conductivity_mass_in_electron_masses": {"300 K": [0.8, 0.82, 0.86, 0.91], "600 K": [0.87, 0.87, 0.89, 0.92], "900 K": [0.91, 0.91, 0.92, 0.95]}, "seebeck_mass_in_electron_masses": {"300 K": [1.2, 1.2, 1.5, 2.1], "600 K": [1.6, 1.6, 1.7, 2.0], "900 K": [1.8, 1.8, 1.8, 2.0]}, "highest_power_factor_over_relaxation_time_1e10_W_per_m_K2_s": {"300 K": 11, "600 K": 37, "900 K": 64}, "doping_at_that_power_factor_per_cm3": {"300 K": 1e+21, "600 K": 1e+21, "900 K": 1e+21}, "seebeck_coefficient_at_that_power_factor_microvolt_per_K": {"300 K": 61, "600 K": 110, "900 K": 147}, "with_a_coefficient_of_at_least_100_microvolt_per_K": {"highest_power_factor_over_relaxation_time_1e10_W_per_m_K2_s": {"300 K": 10}, "doping_at_that_power_factor_per_cm3": {"300 K": 3e+20}, "seebeck_coefficient_at_that_power_factor_microvolt_per_K": {"300 K": 100}}, "gap_of_these_bands_eV": 2.92}, "ground_state": {"method": "r²SCAN", "program": "dft", "energy_above_hull_meV_per_atom": 6, "magnetic_order": "none"}, "notes_on_the_results": {"notes": ["The bands are r²SCAN's, corrected by a fit to HSE06's own levels at 40 k-points. Near the edges the fit misses a point that is left out of it by about 4 meV, on average.", "The bands have a gap of 2.92 eV, against a gap of 2.32 eV in r²SCAN with spin–orbit coupling.", "Within 0.3 eV of their top, the valence bands have maxima at Γ (one valley), at Γ (one valley, 0.04 eV lower) and at Γ (one valley, 0.23 eV lower).", "The highest power factor is sought among the dopings of 10¹⁷ to 10²¹ per cm³ that give the coefficient the carriers' own sign, and leave the Fermi level within 0.5 eV of the gap. At 300, 600 and 900 K it is still rising at one of those limits. At 300 K its coefficient is under 100 μV/K in size, so the carriers' own conduction of heat would leave a poor thermoelectric."], "on_the_method": {"known_error": "In our only tests with gaps over 1 eV in r²SCAN, on three oxides and TiCoSb, whose gaps reach 2.2 eV, it fell short of all 14 measured coefficients, typically by a third."}}, "run_times": {"this_property": ["r²SCAN+SOC single point with band energies, 6 runs (12 atoms, 36 k-points): from 19 s (bands at 10 k-points) to 58 s (bands at 82 k-points) on 16 vCPUs (AMD EPYC), summing to 4.3 min.", "Gaussian-process model of a hybrid's correction to the bands, 3 runs: 2 to 3 s each on 4 vCPUs (AMD EPYC), summing to 8 s.", "HSE06+SOC single point with band energies, 3 runs (12 atoms, 3×3×3 k-mesh, light settings): from 4.7 min to 5.1 min (both of those: bands at 9 k-points) on 16 vCPUs, summing to 15 min.", "BoltzTraP2, band interpolation and Boltzmann transport (12 atoms, 14 bands, 340 irreducible k-points): 8 s on 4 vCPUs (AMD EPYC).", "BoltzTraP2, band interpolation and search for valleys (12 atoms, 14 bands, 340 irreducible k-points): 4 s on 4 vCPUs (AMD EPYC).", "Together these used 5.1 vCPU-hours."]}}